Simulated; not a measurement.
{"formula": "Mg2Al17", "space_group": "R-3m", "property": "electric field gradients and quadrupole couplings", "method": {"name": "r²SCAN", "program": "dft", "known_error": "In our tests on 74 crystals, 83 quadrupole couplings of various elements lay typically 10% from the measured ones, and within 25% four times in five, though small ones can be far off."}, "notes": ["The gradients are for atoms at rest. Vzz is the tensor's principal value of largest size. A coupling is the size of eQVzz/h, for the isotope's tabulated quadrupole moment Q (Stone, IAEA, INDC(NDS)-0833, 2021). A site's number counts its element's sites in the structure's order."], "caution": "Some of these results are doubtful; see the notes after them.", "structure": {"cell": {"a": 9.187, "c": 13.876}, "sites": [["Mg", "6c", 0, 0, 0.3782], ["Al", "6c", 0, 0, 0.0973], ["Al", "9d", 0.5, 0, 0.5], ["Al", "18f", 0.3108, 0, 0], ["Al", "18h", 0.1662, 0.8338, 0.4898]], "relaxed_in": "r²SCAN", "starting_structure": "a calculated one from the Alexandria database"}, "values": {"sites": {"Mg": {"Vzz_1e21_V_per_m2": 0.75, "asymmetry": 0.0, "isotope": "25Mg", "quadrupole_coupling_size_MHz": 3.59, "highest_NQR_line_MHz": 1.08}, "Al1": {"Vzz_1e21_V_per_m2": -0.3, "asymmetry": 0.0, "Vzz_axis": "along c (towards a neighbouring Al)", "isotope": "27Al", "quadrupole_coupling_size_MHz": 1.08, "highest_NQR_line_MHz": 0.323}, "Al2": {"Vzz_1e21_V_per_m2": 0.86, "asymmetry": 0.91, "Vzz_axis": "at 68° to its shortest bond (to Al)", "isotope": "27Al", "quadrupole_coupling_size_MHz": 3.04, "highest_NQR_line_MHz": 0.815}, "Al3": {"Vzz_1e21_V_per_m2": -1.2, "asymmetry": 0.93, "Vzz_axis": "at 14° to its shortest bond (to Al)", "isotope": "27Al", "quadrupole_coupling_size_MHz": 4.25, "highest_NQR_line_MHz": 1.14}, "Al4": {"Vzz_1e21_V_per_m2": -0.94, "asymmetry": 0.85, "Vzz_axis": "at right angles to c", "isotope": "27Al", "quadrupole_coupling_size_MHz": 3.32, "highest_NQR_line_MHz": 0.9}}}, "ground_state": {"method": "r²SCAN", "program": "dft", "energy_above_hull_meV_per_atom": 104, "magnetic_order": "none"}, "notes_on_the_results": {"notes": ["At Al1, a coarser mesh of k-points changes the gradient by 24%.", "At Al2, a coarser mesh of k-points changes the gradient by 6%.", "By Löwdin's projections, Al2's p orbital along the axis of Vzz holds 0.74 electrons, and the two across it 0.72 each on average; Al3's p orbital along the axis of Vzz holds 0.69 electrons, and the two across it 0.72 each on average; Al4's p orbital along the axis of Vzz holds 0.69 electrons, and the two across it 0.78 each on average. These counts move charge from anions to cations, so they compare only between sites with like neighbours, and to about 0.03 electron. In our tests an imbalance of under 0.2 electron followed the gradient poorly.", "At Mg, a coarser mesh of k-points may change the gradient by up to a quarter, or by 0.04 × 10²¹ V/m² where it is small.", "Where the asymmetry is near 1, Vzz's sign and axis say little."]}, "run_times": {"this_property": ["r²SCAN single point with electric field gradients, 2 runs (19 atoms): 3 s (7×7×7 k-mesh) and 5 s (9×9×9 k-mesh) on 16 vCPUs (AMD EPYC).", "r²SCAN single point (19 atoms, 7×7×7 k-mesh): 4 s on 16 vCPUs (AMD EPYC).", "Together these used 3.2 vCPU-minutes."]}}